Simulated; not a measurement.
{"material": "amorphous Ga₀.₅La₀.₅O₁.₀₉N₀.₂₇ on 4H-SiC", "family": "amorphous insulators on GaN and silicon carbide", "design": {"channel": "4H-SiC", "host": "Ga", "guest": "La", "share": 0.5, "nitrogen": 0.2}, "what": "one periodic stack of amorphous Ga₀.₅La₀.₅O₁.₀₉N₀.₂₇ and 4H-SiC(0001), with two interfaces", "formula": "Ga21La21C120H24N14O54Si120", "method": "Quenched from the melt with the learned potential PET-MAD, and partly relaxed in r²SCAN with the channel's inner planes held. The barriers use this stack's line-up, HSE06 edges for the channel, and dielectric-dependent PBE0 edges for the vibrating glass. The channel is two mirrored halves, whose backs are capped with hydrogen and face each other across a gap.", "check_against_measurements": {"summary": "Barriers for holes were compared with 18 photoemission values from three groups, mostly of simple oxides on GaN. A change of insulator within one group's values was 0.63 eV off, against 1.03 eV for predicting no change, but among the metal oxides alone it was hardly better than predicting no change. Barriers for electrons failed the same check (1.6 eV off, no better than no change), and oxynitrides, the interface's own dipole and the other properties are unchecked.", "properties": {"barrier for holes": {"bar": "missed, with an error in a change of 0.63 eV, where 0.5 was allowed and predicting no change gives 1.03", "least_change_taken_as_resolved": "0.65 eV"}}, "failed": {"barrier for electrons": "an error in a change of 1.63 eV, against a bar of 0.50 and 1.60 for predicting no change"}}, "known_limit": "Against 12 measured cases on GaN and SiC, ten of this method's conduction edges were within about 0.8 eV, as often high as low. MgO's was about 3 eV too low, and that of an oxide of Al and Ti 1.5 eV too high. So a change in the barrier for electrons between insulators was no better than predicting none.", "caveats": ["By our own rule, a cell is partly crystallised if its cations' strongest Bragg peak is over half a perfect crystal's. Glassy ones have 0.15 to 0.4 of it, and some lie between.", "The hybrid's gaps of these glasses can miss those of real films by about 2 eV either way. Silica's is 9.9 eV against a measured 8.9 (Afanas'ev and Stesmans, 2000), and MgO's barriers on GaN are 2.3 eV for holes and 0.1 for electrons, against a measured 1.2 and 2.8 (Supardan and colleagues, 2019)."], "quench_ps": 13.8, "partly_crystallised": false, "strongest_bragg_peak_of_the_cations": 0.158, "barriers_ev": {"electrons": 0.034, "holes": 1.046}, "r2scan_gap_at_one_k_point_ev": 2.691, "largest_force_left_ev_angstrom": 0.085, "structure_from_learned_potential": {"lattice_angstrom": [[9.228, 5.328, 0.0], [-9.228, 5.328, 0.0], [0.0, 0.0, 46.022]], "sites_fractional": [["Si", 0.9967, 0.498, 0.5941], ["Si", 0.1663, 0.8315, 0.5959], ["Si", 0.0036, 0.0027, 0.5937], ["Si", 0.1665, 0.336, 0.5976], ["Si", 0.332, 0.6655, 0.5957], ["Si", 0.3352, 0.1634, 0.5954], ["Si", 0.4999, 0.5043, 0.5954], ["Si", 0.6769, 0.8345, 0.5962], ["Si", 0.5046, 0.9988, 0.5959], ["Si", 0.6643, 0.3356, 0.5967], ["Si", 0.8349, 0.6665, 0.5943], ["Si", 0.8326, 0.169, 0.5963], ["C", 0.1663, 0.6665, 0.5819], ["C", 0.335, 0.997, 0.582], ["C", 0.1704, 0.1702, 0.5827], ["C", 0.3313, 0.4999, 0.5821], ["C", 0.5047, 0.8312, 0.5834], ["C", 0.4984, 0.3343, 0.5824], ["C", 0.6691, 0.6674, 0.5815], ["C", 0.8356, 0.0027, 0.5817], ["C", 0.6667, 0.1688, 0.5827], ["C", 0.8313, 0.4991, 0.5815], ["C", 0.002, 0.8343, 0.5817], ["C", 0.0002, 0.3327, 0.5818], ["Si", 0.1668, 0.6668, 0.5407], ["Si", 0.3336, 0.9993, 0.5409], ["Si", 0.1676, 0.1681, 0.541], ["Si", 0.3323, 0.4995, 0.541], ["Si", 0.501, 0.8327, 0.5413], ["Si", 0.4997, 0.3334, 0.5411], ["Si", 0.6669, 0.6669, 0.5406], ["Si", 0.8333, 0.0005, 0.5407], ["Si", 0.6667, 0.1674, 0.5412], ["Si", 0.8325, 0.4994, 0.5406], ["Si", 0.0005, 0.8335, 0.5405], ["Si", 0.0002, 0.333, 0.5409], ["C", 0.1667, 0.5, 0.5272], ["C", 0.3333, 0.8333, 0.5272], ["C", 0.1667, 1.0, 0.5272], ["C", 0.3333, 0.3333, 0.5272], ["C", 0.5, 0.6667, 0.5272], ["C", 0.5, 0.1667, 0.5272], ["C", 0.6667, 0.5, 0.5272], ["C", 0.8333, 0.8333, 0.5272], ["C", 0.6667, 1.0, 0.5272], ["C", 0.8333, 0.3333, 0.5272], ["C", 0.0, 0.6667, 0.5272], ["C", 0.0, 0.1667, 0.5272], ["Si", 0.1667, 0.5, 0.486], ["Si", 0.3333, 0.8333, 0.486], ["Si", 0.1667, 1.0, 0.486], ["Si", 0.3333, 0.3333, 0.486], ["Si", 0.5, 0.6667, 0.486], ["Si", 0.5, 0.1667, 0.486], ["Si", 0.6667, 0.5, 0.486], ["Si", 0.8333, 0.8333, 0.486], ["Si", 0.6667, 1.0, 0.486], ["Si", 0.8333, 0.3333, 0.486], ["Si", 0.0, 0.6667, 0.486], ["Si", 0.0, 0.1667, 0.486], ["C", 0.1667, 0.6667, 0.4723], ["C", 0.3333, 0.0, 0.4723], ["C", 0.1667, 0.1667, 0.4723], ["C", 0.3333, 0.5, 0.4723], ["C", 0.5, 0.8333, 0.4723], ["C", 0.5, 0.3333, 0.4723], ["C", 0.6667, 0.6667, 0.4723], ["C", 0.8333, 0.0, 0.4723], ["C", 0.6667, 0.1667, 0.4723], ["C", 0.8333, 0.5, 0.4723], ["C", 0.0, 0.8333, 0.4723], ["C", 0.0, 0.3333, 0.4723], ["Si", 0.1667, 0.6667, 0.4313], ["Si", 0.3333, 0.0, 0.4313], ["Si", 0.1667, 0.1667, 0.4313], ["Si", 0.3333, 0.5, 0.4313], ["Si", 0.5, 0.8333, 0.4313], ["Si", 0.5, 0.3333, 0.4313], ["Si", 0.6667, 0.6667, 0.4313], ["Si", 0.8333, 0.0, 0.4313], ["Si", 0.6667, 0.1667, 0.4313], ["Si", 0.8333, 0.5, 0.4313], ["Si", 0.0, 0.8333, 0.4313], ["Si", 0.0, 0.3333, 0.4313], ["C", 1.0, 0.5, 0.4178], ["C", 0.1667, 0.8333, 0.4178], ["C", 0.0, 0.0, 0.4178], ["C", 0.1667, 0.3333, 0.4178], ["C", 0.3333, 0.6667, 0.4178], ["C", 0.3333, 0.1667, 0.4178], ["C", 0.5, 0.5, 0.4178], ["C", 0.6667, 0.8333, 0.4178], ["C", 0.5, 1.0, 0.4178], ["C", 0.6667, 0.3333, 0.4178], ["C", 0.8333, 0.6667, 0.4178], ["C", 0.8333, 0.1667, 0.4178], ["Si", 1.0, 0.5, 0.3766], ["Si", 0.1667, 0.8333, 0.3766], ["Si", 0.0, 0.0, 0.3766], ["Si", 0.1667, 0.3333, 0.3766], ["Si", 0.3333, 0.6667, 0.3766], ["Si", 0.3333, 0.1667, 0.3766], ["Si", 0.5, 0.5, 0.3766], ["Si", 0.6667, 0.8333, 0.3766], ["Si", 0.5, 1.0, 0.3766], ["Si", 0.6667, 0.3333, 0.3766], ["Si", 0.8333, 0.6667, 0.3766], ["Si", 0.8333, 0.1667, 0.3766], ["C", 0.1667, 0.6667, 0.3629], ["C", 0.3333, 0.0, 0.3629], ["C", 0.1667, 0.1667, 0.3629], ["C", 0.3333, 0.5, 0.3629], ["C", 0.5, 0.8333, 0.3629], ["C", 0.5, 0.3333, 0.3629], ["C", 0.6667, 0.6667, 0.3629], ["C", 0.8333, 0.0, 0.3629], ["C", 0.6667, 0.1667, 0.3629], ["C", 0.8333, 0.5, 0.3629], ["C", 0.0, 0.8333, 0.3629], ["C", 0.0, 0.3333, 0.3629], ["H", 0.1667, 0.6667, 0.3397], ["H", 0.3333, 0.0, 0.3397], ["H", 0.1667, 0.1667, 0.3397], ["H", 0.3333, 0.5, 0.3397], ["H", 0.5, 0.8333, 0.3397], ["H", 0.5, 0.3333, 0.3397], ["H", 0.6667, 0.6667, 0.3397], ["H", 0.8333, 0.0, 0.3397], ["H", 0.6667, 0.1667, 0.3397], ["H", 0.8333, 0.5, 0.3397], ["H", 0.0, 0.8333, 0.3397], ["H", 0.0, 0.3333, 0.3397], ["Si", 0.9993, 0.4994, 0.9986], ["Si", 0.1667, 0.8332, 0.0002], ["Si", 0.9964, 0.0007, 0.0011], ["Si", 0.1637, 0.333, 0.0023], ["Si", 0.3306, 0.6703, 0.0011], ["Si", 0.3297, 0.1654, 0.0009], ["Si", 0.4982, 0.5022, 0.9995], ["Si", 0.6629, 0.8349, 0.0007], ["Si", 0.4991, 0.0034, 0.9988], ["Si", 0.6672, 0.3365, 0.9995], ["Si", 0.8321, 0.6666, 0.9983], ["Si", 0.8323, 0.1681, 0.0], ["C", 0.1637, 0.6657, 0.014], ["C", 0.3344, 0.0025, 0.0139], ["C", 0.1649, 0.1666, 0.014], ["C", 0.332, 0.5015, 0.0136], ["C", 0.4977, 0.8371, 0.0133], ["C", 0.498, 0.3345, 0.0127], ["C", 0.6641, 0.667, 0.0133], ["C", 0.8307, 0.0011, 0.0141], ["C", 0.6657, 0.1685, 0.0129], ["C", 0.8329, 0.5008, 0.0127], ["C", 0.9984, 0.8344, 0.0135], ["C", 0.998, 0.3333, 0.0141], ["Si", 0.1657, 0.6662, 0.0548], ["Si", 0.3339, 0.0005, 0.0548], ["Si", 0.1663, 0.1661, 0.0553], ["Si", 0.3334, 0.5005, 0.055], ["Si", 0.4995, 0.8345, 0.0547], ["Si", 0.5, 0.3337, 0.0545], ["Si", 0.6664, 0.6666, 0.0544], ["Si", 0.8329, 0.0, 0.055], ["Si", 0.6665, 0.167, 0.0544], ["Si", 0.8335, 0.5004, 0.0542], ["Si", 0.9993, 0.8331, 0.0545], ["Si", 0.9994, 0.3335, 0.055], ["C", 0.1667, 0.5, 0.0683], ["C", 0.3333, 0.8333, 0.0683], ["C", 0.1667, 1.0, 0.0683], ["C", 0.3333, 0.3333, 0.0683], ["C", 0.5, 0.6667, 0.0683], ["C", 0.5, 0.1667, 0.0683], ["C", 0.6667, 0.5, 0.0683], ["C", 0.8333, 0.8333, 0.0683], ["C", 0.6667, 1.0, 0.0683], ["C", 0.8333, 0.3333, 0.0683], ["C", 0.0, 0.6667, 0.0683], ["C", 0.0, 0.1667, 0.0683], ["Si", 0.1667, 0.5, 0.1094], ["Si", 0.3333, 0.8333, 0.1094], ["Si", 0.1667, 1.0, 0.1094], ["Si", 0.3333, 0.3333, 0.1094], ["Si", 0.5, 0.6667, 0.1094], ["Si", 0.5, 0.1667, 0.1094], ["Si", 0.6667, 0.5, 0.1094], ["Si", 0.8333, 0.8333, 0.1094], ["Si", 0.6667, 1.0, 0.1094], ["Si", 0.8333, 0.3333, 0.1094], ["Si", 0.0, 0.6667, 0.1094], ["Si", 0.0, 0.1667, 0.1094], ["C", 0.1667, 0.6667, 0.1231], ["C", 0.3333, 0.0, 0.1231], ["C", 0.1667, 0.1667, 0.1231], ["C", 0.3333, 0.5, 0.1231], ["C", 0.5, 0.8333, 0.1231], ["C", 0.5, 0.3333, 0.1231], ["C", 0.6667, 0.6667, 0.1231], ["C", 0.8333, 0.0, 0.1231], ["C", 0.6667, 0.1667, 0.1231], ["C", 0.8333, 0.5, 0.1231], ["C", 0.0, 0.8333, 0.1231], ["C", 0.0, 0.3333, 0.1231], ["Si", 0.1667, 0.6667, 0.1641], ["Si", 0.3333, 0.0, 0.1641], ["Si", 0.1667, 0.1667, 0.1641], ["Si", 0.3333, 0.5, 0.1641], ["Si", 0.5, 0.8333, 0.1641], ["Si", 0.5, 0.3333, 0.1641], ["Si", 0.6667, 0.6667, 0.1641], ["Si", 0.8333, 0.0, 0.1641], ["Si", 0.6667, 0.1667, 0.1641], ["Si", 0.8333, 0.5, 0.1641], ["Si", 0.0, 0.8333, 0.1641], ["Si", 0.0, 0.3333, 0.1641], ["C", 1.0, 0.5, 0.1777], ["C", 0.1667, 0.8333, 0.1777], ["C", 0.0, 0.0, 0.1777], ["C", 0.1667, 0.3333, 0.1777], ["C", 0.3333, 0.6667, 0.1777], ["C", 0.3333, 0.1667, 0.1777], ["C", 0.5, 0.5, 0.1777], ["C", 0.6667, 0.8333, 0.1777], ["C", 0.5, 1.0, 0.1777], ["C", 0.6667, 0.3333, 0.1777], ["C", 0.8333, 0.6667, 0.1777], ["C", 0.8333, 0.1667, 0.1777], ["Si", 1.0, 0.5, 0.2188], ["Si", 0.1667, 0.8333, 0.2188], ["Si", 0.0, 0.0, 0.2188], ["Si", 0.1667, 0.3333, 0.2188], ["Si", 0.3333, 0.6667, 0.2188], ["Si", 0.3333, 0.1667, 0.2188], ["Si", 0.5, 0.5, 0.2188], ["Si", 0.6667, 0.8333, 0.2188], ["Si", 0.5, 1.0, 0.2188], ["Si", 0.6667, 0.3333, 0.2188], ["Si", 0.8333, 0.6667, 0.2188], ["Si", 0.8333, 0.1667, 0.2188], ["C", 0.1667, 0.6667, 0.2325], ["C", 0.3333, 0.0, 0.2325], ["C", 0.1667, 0.1667, 0.2325], ["C", 0.3333, 0.5, 0.2325], ["C", 0.5, 0.8333, 0.2325], ["C", 0.5, 0.3333, 0.2325], ["C", 0.6667, 0.6667, 0.2325], ["C", 0.8333, 0.0, 0.2325], ["C", 0.6667, 0.1667, 0.2325], ["C", 0.8333, 0.5, 0.2325], ["C", 0.0, 0.8333, 0.2325], ["C", 0.0, 0.3333, 0.2325], ["H", 0.1667, 0.6667, 0.2558], ["H", 0.3333, 0.0, 0.2558], ["H", 0.1667, 0.1667, 0.2558], ["H", 0.3333, 0.5, 0.2558], ["H", 0.5, 0.8333, 0.2558], ["H", 0.5, 0.3333, 0.2558], ["H", 0.6667, 0.6667, 0.2558], ["H", 0.8333, 0.0, 0.2558], ["H", 0.6667, 0.1667, 0.2558], ["H", 0.8333, 0.5, 0.2558], ["H", 0.0, 0.8333, 0.2558], ["H", 0.0, 0.3333, 0.2558], ["O", 0.3203, 0.6579, 0.6318], ["La", 0.5061, 0.2823, 0.8537], ["O", 0.504, 0.9895, 0.6315], ["La", 0.7093, 0.1235, 0.7037], ["O", 0.3431, 0.4968, 0.6889], ["Ga", 0.8741, 0.8425, 0.6512], ["N", 0.7959, 0.7667, 0.7917], ["O", 0.0353, 0.3191, 0.7116], ["N", 0.1015, 0.1148, 0.8582], ["O", 0.5545, 0.2251, 0.6921], ["O", 0.2656, 0.3642, 0.7515], ["O", 0.0828, 0.3158, 0.8093], ["La", 0.3661, 0.7911, 0.7359], ["O", 0.3649, 0.0308, 0.8407], ["O", 0.1731, 0.8378, 0.6321], ["N", 0.1436, 0.57, 0.7549], ["La", 0.6794, 0.8978, 0.7799], ["La", 0.8203, 0.5027, 0.6656], ["O", 0.7436, 0.7931, 0.9129], ["O", 0.6236, 0.5261, 0.8305], ["O", 0.333, 0.667, 0.9652], ["La", 0.1498, 0.912, 0.8661], ["N", 0.2233, 0.1597, 0.7028], ["O", 0.3249, 0.8259, 0.89], ["O", 0.0898, 0.9154, 0.9111], ["La", 0.1221, 0.6692, 0.9287], ["O", 0.8843, 0.529, 0.906], ["O", 0.4236, 0.037, 0.7427], ["Ga", 0.8119, 0.6282, 0.8138], ["O", 0.3719, 0.5747, 0.8297], ["O", 0.4039, 0.8398, 0.7945], ["N", 0.308, 0.9241, 0.6869], ["O", 0.6603, 0.3495, 0.632], ["La", 0.0233, 0.2271, 0.7603], ["Ga", 0.2319, 0.3406, 0.7119], ["La", 0.744, 0.667, 0.7278], ["O", 0.3216, 0.1561, 0.9637], ["O", 0.1658, 0.3298, 0.9656], ["La", 0.3479, 0.054, 0.7884], ["O", 0.5875, 0.7712, 0.8686], ["Ga", 0.0551, 0.5035, 0.7176], ["La", 0.5132, 0.8271, 0.9204], ["O", 0.8456, 0.6763, 0.6301], ["O", 0.6639, 0.8427, 0.9652], ["N", 0.9822, 0.2173, 0.9068], ["O", 0.9909, 0.498, 0.6295], ["La", 0.8316, 0.269, 0.8227], ["O", 0.2896, 0.5488, 0.9139], ["Ga", 0.8249, 0.8343, 0.949], ["La", 0.7868, 0.2618, 0.9173], ["Ga", 0.0011, 0.1771, 0.9447], ["O", 0.6465, 0.5787, 0.6839], ["O", 0.6545, 0.3305, 0.9634], ["La", 0.6664, 0.5268, 0.9241], ["O", 0.9016, 0.0512, 0.6801], ["O", 0.4995, 0.5217, 0.6304], ["O", 0.9312, 0.6901, 0.8481], ["Ga", 0.0171, 0.0034, 0.7051], ["O", 0.6637, 0.0335, 0.8942], ["N", 0.9028, 0.9586, 0.7407], ["N", 0.9962, 0.0103, 0.9625], ["N", 0.1791, 0.8382, 0.964], ["Ga", 0.9115, 0.527, 0.8664], ["O", 0.0023, 0.4907, 0.9636], ["O", 0.5055, 0.0169, 0.9621], ["O", 0.0048, 0.0073, 0.6298], ["O", 0.7039, 0.8346, 0.6324], ["Ga", 0.9928, 0.6143, 0.7629], ["O", 0.5382, 0.243, 0.9107], ["Ga", 0.7102, 0.3444, 0.7708], ["La", 0.4378, 0.3453, 0.6648], ["O", 0.1115, 0.0721, 0.7884], ["Ga", 0.9732, 0.8954, 0.773], ["Ga", 0.487, 0.1695, 0.9467], ["O", 0.5761, 0.8906, 0.7057], ["La", 0.8438, 0.979, 0.876], ["N", 0.0987, 0.5932, 0.6814], ["Ga", 0.3156, 0.4974, 0.9493], ["Ga", 0.1546, 0.1867, 0.8211], ["La", 0.1842, 0.3717, 0.8766], ["Ga", 0.1185, 0.7835, 0.6772], ["O", 0.7319, 0.0199, 0.8279], ["O", 0.4551, 0.4455, 0.8808], ["O", 0.4806, 0.497, 0.9629], ["La", 0.4862, 0.8986, 0.8475], ["O", 0.751, 0.3398, 0.8622], ["O", 0.8414, 0.1726, 0.9643], ["N", 0.1579, 0.3381, 0.6363], ["O", 0.0545, 0.4894, 0.8537], ["O", 0.0941, 0.8144, 0.7699], ["La", 0.4613, 0.4797, 0.7827], ["Ga", 0.5228, 0.5932, 0.8534], ["Ga", 0.1442, 0.9741, 0.948], ["O", 0.3397, 0.147, 0.6313], ["O", 0.7772, 0.2165, 0.7559], ["Ga", 0.1511, 0.5074, 0.6506], ["O", 0.6017, 0.2241, 0.8028], ["N", 0.9587, 0.8144, 0.6855], ["La", 0.5122, 0.7116, 0.6663], ["O", 0.354, 0.2729, 0.8134], ["N", 0.8215, 0.6661, 0.9616], ["O", 0.5312, 0.699, 0.7543], ["O", 0.6146, 0.4344, 0.7556], ["Ga", 0.3508, 0.9899, 0.6485], ["La", 0.1898, 0.5875, 0.8073], ["Ga", 0.9913, 0.1658, 0.6485], ["O", 0.8334, 0.1673, 0.6318], ["O", 0.8925, 0.5421, 0.7265], ["N", 0.8721, 0.5017, 0.7944], ["Ga", 0.3659, 0.0955, 0.7091]]}, "structure_after_r2scan": {"lattice_angstrom": [[9.228, 5.328, 0.0], [-9.228, 5.328, 0.0], [0.0, 0.0, 46.022]], "sites_fractional": [["Si", 0.9984, 0.4977, 0.5939], ["Si", 0.1669, 0.8306, 0.5957], ["Si", 0.0038, 0.0008, 0.5932], ["Si", 0.1666, 0.3338, 0.5973], ["Si", 0.3335, 0.6654, 0.5955], ["Si", 0.335, 0.1622, 0.595], ["Si", 0.5006, 0.5042, 0.5952], ["Si", 0.6763, 0.8335, 0.5963], ["Si", 0.5052, 0.9985, 0.5958], ["Si", 0.6647, 0.3347, 0.5964], ["Si", 0.8354, 0.6672, 0.5943], ["Si", 0.8337, 0.1678, 0.5961], ["C", 0.1673, 0.666, 0.5817], ["C", 0.3354, 0.9964, 0.5818], ["C", 0.1705, 0.1687, 0.5823], ["C", 0.3318, 0.4992, 0.582], ["C", 0.5049, 0.8313, 0.5832], ["C", 0.4986, 0.3337, 0.5824], ["C", 0.6694, 0.6668, 0.5813], ["C", 0.8359, 0.0016, 0.5816], ["C", 0.6676, 0.1682, 0.5827], ["C", 0.8324, 0.4992, 0.5817], ["C", 0.0027, 0.8333, 0.5813], ["C", 0.0008, 0.3321, 0.5816], ["Si", 0.167, 0.6667, 0.5408], ["Si", 0.3336, 0.9991, 0.5409], ["Si", 0.1677, 0.168, 0.5409], ["Si", 0.3322, 0.4993, 0.541], ["Si", 0.5012, 0.8326, 0.5413], ["Si", 0.4997, 0.3334, 0.5411], ["Si", 0.667, 0.6668, 0.5407], ["Si", 0.8332, 0.0002, 0.5408], ["Si", 0.667, 0.1672, 0.5413], ["Si", 0.8326, 0.4995, 0.5407], ["Si", 0.0006, 0.8331, 0.5405], ["Si", 0.0003, 0.3328, 0.5409], ["C", 0.1667, 0.5, 0.5272], ["C", 0.3333, 0.8333, 0.5272], ["C", 0.1667, 1.0, 0.5272], ["C", 0.3333, 0.3333, 0.5272], ["C", 0.5, 0.6667, 0.5272], ["C", 0.5, 0.1667, 0.5272], ["C", 0.6667, 0.5, 0.5272], ["C", 0.8333, 0.8333, 0.5272], ["C", 0.6667, 1.0, 0.5272], ["C", 0.8333, 0.3333, 0.5272], ["C", 0.0, 0.6667, 0.5272], ["C", 0.0, 0.1667, 0.5272], ["Si", 0.1667, 0.5, 0.486], ["Si", 0.3333, 0.8333, 0.486], ["Si", 0.1667, 1.0, 0.486], ["Si", 0.3333, 0.3333, 0.486], ["Si", 0.5, 0.6667, 0.486], ["Si", 0.5, 0.1667, 0.486], ["Si", 0.6667, 0.5, 0.486], ["Si", 0.8333, 0.8333, 0.486], ["Si", 0.6667, 1.0, 0.486], ["Si", 0.8333, 0.3333, 0.486], ["Si", 0.0, 0.6667, 0.486], ["Si", 0.0, 0.1667, 0.486], ["C", 0.1667, 0.6667, 0.4723], ["C", 0.3333, 0.0, 0.4723], ["C", 0.1667, 0.1667, 0.4723], ["C", 0.3333, 0.5, 0.4723], ["C", 0.5, 0.8333, 0.4723], ["C", 0.5, 0.3333, 0.4723], ["C", 0.6667, 0.6667, 0.4723], ["C", 0.8333, 0.0, 0.4723], ["C", 0.6667, 0.1667, 0.4723], ["C", 0.8333, 0.5, 0.4723], ["C", 0.0, 0.8333, 0.4723], ["C", 0.0, 0.3333, 0.4723], ["Si", 0.1667, 0.6667, 0.4313], ["Si", 0.3333, 0.0, 0.4313], ["Si", 0.1667, 0.1667, 0.4313], ["Si", 0.3333, 0.5, 0.4313], ["Si", 0.5, 0.8333, 0.4313], ["Si", 0.5, 0.3333, 0.4313], ["Si", 0.6667, 0.6667, 0.4313], ["Si", 0.8333, 0.0, 0.4313], ["Si", 0.6667, 0.1667, 0.4313], ["Si", 0.8333, 0.5, 0.4313], ["Si", 0.0, 0.8333, 0.4313], ["Si", 0.0, 0.3333, 0.4313], ["C", 1.0, 0.5, 0.4178], ["C", 0.1667, 0.8333, 0.4178], ["C", 0.0, 0.0, 0.4178], ["C", 0.1667, 0.3333, 0.4178], ["C", 0.3333, 0.6667, 0.4178], ["C", 0.3333, 0.1667, 0.4178], ["C", 0.5, 0.5, 0.4178], ["C", 0.6667, 0.8333, 0.4178], ["C", 0.5, 1.0, 0.4178], ["C", 0.6667, 0.3333, 0.4178], ["C", 0.8333, 0.6667, 0.4178], ["C", 0.8333, 0.1667, 0.4178], ["Si", 1.0, 0.5, 0.3766], ["Si", 0.1667, 0.8333, 0.3766], ["Si", 0.0, 0.0, 0.3766], ["Si", 0.1667, 0.3333, 0.3766], ["Si", 0.3333, 0.6667, 0.3766], ["Si", 0.3333, 0.1667, 0.3766], ["Si", 0.5, 0.5, 0.3766], ["Si", 0.6667, 0.8333, 0.3766], ["Si", 0.5, 1.0, 0.3766], ["Si", 0.6667, 0.3333, 0.3766], ["Si", 0.8333, 0.6667, 0.3766], ["Si", 0.8333, 0.1667, 0.3766], ["C", 0.1667, 0.6667, 0.3629], ["C", 0.3333, 0.0, 0.3629], ["C", 0.1667, 0.1667, 0.3629], ["C", 0.3333, 0.5, 0.3629], ["C", 0.5, 0.8333, 0.3629], ["C", 0.5, 0.3333, 0.3629], ["C", 0.6667, 0.6667, 0.3629], ["C", 0.8333, 0.0, 0.3629], ["C", 0.6667, 0.1667, 0.3629], ["C", 0.8333, 0.5, 0.3629], ["C", 0.0, 0.8333, 0.3629], ["C", 0.0, 0.3333, 0.3629], ["H", 0.1667, 0.6667, 0.3397], ["H", 0.3333, 0.0, 0.3397], ["H", 0.1667, 0.1667, 0.3397], ["H", 0.3333, 0.5, 0.3397], ["H", 0.5, 0.8333, 0.3397], ["H", 0.5, 0.3333, 0.3397], ["H", 0.6667, 0.6667, 0.3397], ["H", 0.8333, 0.0, 0.3397], ["H", 0.6667, 0.1667, 0.3397], ["H", 0.8333, 0.5, 0.3397], ["H", 0.0, 0.8333, 0.3397], ["H", 0.0, 0.3333, 0.3397], ["Si", 0.9991, 0.4977, 0.9987], ["Si", 0.1668, 0.8318, 0.0001], ["Si", 0.9963, 0.999, 0.0011], ["Si", 0.1635, 0.3317, 0.0023], ["Si", 0.3307, 0.6691, 0.0009], ["Si", 0.3297, 0.1644, 0.0008], ["Si", 0.4984, 0.5009, 0.9996], ["Si", 0.6626, 0.8336, 0.0005], ["Si", 0.4993, 0.0021, 0.9988], ["Si", 0.6672, 0.3351, 0.9996], ["Si", 0.8319, 0.6647, 0.9985], ["Si", 0.8323, 0.167, 0.0], ["C", 0.164, 0.6646, 0.014], ["C", 0.3342, 0.0014, 0.0139], ["C", 0.1649, 0.1655, 0.014], ["C", 0.3319, 0.5003, 0.0136], ["C", 0.4976, 0.8357, 0.0132], ["C", 0.4981, 0.3334, 0.0127], ["C", 0.6641, 0.6661, 0.0133], ["C", 0.8305, 0.9998, 0.014], ["C", 0.6659, 0.1675, 0.0129], ["C", 0.8329, 0.4993, 0.0129], ["C", 0.9984, 0.8329, 0.0135], ["C", 0.9982, 0.3321, 0.0141], ["Si", 0.1657, 0.666, 0.0546], ["Si", 0.3339, 0.0002, 0.0547], ["Si", 0.1663, 0.1658, 0.0551], ["Si", 0.3332, 0.5003, 0.0549], ["Si", 0.4995, 0.8342, 0.0546], ["Si", 0.4999, 0.3334, 0.0544], ["Si", 0.6663, 0.6663, 0.0544], ["Si", 0.8328, 0.9997, 0.0548], ["Si", 0.6666, 0.1667, 0.0543], ["Si", 0.8335, 0.5, 0.0541], ["Si", 0.9993, 0.8328, 0.0544], ["Si", 0.9994, 0.3333, 0.0548], ["C", 0.1667, 0.5, 0.0683], ["C", 0.3333, 0.8333, 0.0683], ["C", 0.1667, 1.0, 0.0683], ["C", 0.3333, 0.3333, 0.0683], ["C", 0.5, 0.6667, 0.0683], ["C", 0.5, 0.1667, 0.0683], ["C", 0.6667, 0.5, 0.0683], ["C", 0.8333, 0.8333, 0.0683], ["C", 0.6667, 1.0, 0.0683], ["C", 0.8333, 0.3333, 0.0683], ["C", 0.0, 0.6667, 0.0683], ["C", 0.0, 0.1667, 0.0683], ["Si", 0.1667, 0.5, 0.1094], ["Si", 0.3333, 0.8333, 0.1094], ["Si", 0.1667, 1.0, 0.1094], ["Si", 0.3333, 0.3333, 0.1094], ["Si", 0.5, 0.6667, 0.1094], ["Si", 0.5, 0.1667, 0.1094], ["Si", 0.6667, 0.5, 0.1094], ["Si", 0.8333, 0.8333, 0.1094], ["Si", 0.6667, 1.0, 0.1094], ["Si", 0.8333, 0.3333, 0.1094], ["Si", 0.0, 0.6667, 0.1094], ["Si", 0.0, 0.1667, 0.1094], ["C", 0.1667, 0.6667, 0.1231], ["C", 0.3333, 0.0, 0.1231], ["C", 0.1667, 0.1667, 0.1231], ["C", 0.3333, 0.5, 0.1231], ["C", 0.5, 0.8333, 0.1231], ["C", 0.5, 0.3333, 0.1231], ["C", 0.6667, 0.6667, 0.1231], ["C", 0.8333, 0.0, 0.1231], ["C", 0.6667, 0.1667, 0.1231], ["C", 0.8333, 0.5, 0.1231], ["C", 0.0, 0.8333, 0.1231], ["C", 0.0, 0.3333, 0.1231], ["Si", 0.1667, 0.6667, 0.1641], ["Si", 0.3333, 0.0, 0.1641], ["Si", 0.1667, 0.1667, 0.1641], ["Si", 0.3333, 0.5, 0.1641], ["Si", 0.5, 0.8333, 0.1641], ["Si", 0.5, 0.3333, 0.1641], ["Si", 0.6667, 0.6667, 0.1641], ["Si", 0.8333, 0.0, 0.1641], ["Si", 0.6667, 0.1667, 0.1641], ["Si", 0.8333, 0.5, 0.1641], ["Si", 0.0, 0.8333, 0.1641], ["Si", 0.0, 0.3333, 0.1641], ["C", 1.0, 0.5, 0.1777], ["C", 0.1667, 0.8333, 0.1777], ["C", 0.0, 0.0, 0.1777], ["C", 0.1667, 0.3333, 0.1777], ["C", 0.3333, 0.6667, 0.1777], ["C", 0.3333, 0.1667, 0.1777], ["C", 0.5, 0.5, 0.1777], ["C", 0.6667, 0.8333, 0.1777], ["C", 0.5, 1.0, 0.1777], ["C", 0.6667, 0.3333, 0.1777], ["C", 0.8333, 0.6667, 0.1777], ["C", 0.8333, 0.1667, 0.1777], ["Si", 1.0, 0.5, 0.2188], ["Si", 0.1667, 0.8333, 0.2188], ["Si", 0.0, 0.0, 0.2188], ["Si", 0.1667, 0.3333, 0.2188], ["Si", 0.3333, 0.6667, 0.2188], ["Si", 0.3333, 0.1667, 0.2188], ["Si", 0.5, 0.5, 0.2188], ["Si", 0.6667, 0.8333, 0.2188], ["Si", 0.5, 1.0, 0.2188], ["Si", 0.6667, 0.3333, 0.2188], ["Si", 0.8333, 0.6667, 0.2188], ["Si", 0.8333, 0.1667, 0.2188], ["C", 0.1667, 0.6667, 0.2325], ["C", 0.3333, 0.0, 0.2325], ["C", 0.1667, 0.1667, 0.2325], ["C", 0.3333, 0.5, 0.2325], ["C", 0.5, 0.8333, 0.2325], ["C", 0.5, 0.3333, 0.2325], ["C", 0.6667, 0.6667, 0.2325], ["C", 0.8333, 0.0, 0.2325], ["C", 0.6667, 0.1667, 0.2325], ["C", 0.8333, 0.5, 0.2325], ["C", 0.0, 0.8333, 0.2325], ["C", 0.0, 0.3333, 0.2325], ["H", 0.1667, 0.6667, 0.2558], ["H", 0.3333, 0.0, 0.2558], ["H", 0.1667, 0.1667, 0.2558], ["H", 0.3333, 0.5, 0.2558], ["H", 0.5, 0.8333, 0.2558], ["H", 0.5, 0.3333, 0.2558], ["H", 0.6667, 0.6667, 0.2558], ["H", 0.8333, 0.0, 0.2558], ["H", 0.6667, 0.1667, 0.2558], ["H", 0.8333, 0.5, 0.2558], ["H", 0.0, 0.8333, 0.2558], ["H", 0.0, 0.3333, 0.2558], ["O", 0.3243, 0.6575, 0.6316], ["La", 0.5085, 0.275, 0.8544], ["O", 0.5047, 0.9907, 0.6313], ["La", 0.6699, 0.11, 0.7084], ["O", 0.3485, 0.491, 0.6892], ["Ga", 0.8784, 0.8473, 0.6521], ["N", 0.7981, 0.7451, 0.7873], ["O", 0.039, 0.3034, 0.7089], ["N", 0.0945, 0.103, 0.8576], ["O", 0.5445, 0.2221, 0.6922], ["O", 0.2682, 0.352, 0.7512], ["O", 0.0716, 0.2894, 0.8072], ["La", 0.3457, 0.7746, 0.7366], ["O", 0.3689, 0.0284, 0.8421], ["O", 0.175, 0.8359, 0.6319], ["N", 0.1335, 0.5418, 0.7536], ["La", 0.6893, 0.8863, 0.777], ["La", 0.8273, 0.5026, 0.6637], ["O", 0.7453, 0.7868, 0.9131], ["O", 0.6287, 0.5227, 0.8307], ["O", 0.3329, 0.6642, 0.965], ["La", 0.1492, 0.9042, 0.8655], ["N", 0.2196, 0.1496, 0.7023], ["O", 0.3188, 0.8123, 0.8892], ["O", 0.0945, 0.9135, 0.9108], ["La", 0.1196, 0.6644, 0.9289], ["O", 0.8871, 0.5244, 0.9046], ["O", 0.4364, 0.0365, 0.7417], ["Ga", 0.814, 0.6152, 0.8124], ["O", 0.3744, 0.5722, 0.8301], ["O", 0.3443, 0.8215, 0.7978], ["N", 0.3144, 0.9224, 0.6864], ["O", 0.66, 0.3481, 0.6318], ["La", 0.0227, 0.2147, 0.7581], ["Ga", 0.2357, 0.3326, 0.7114], ["La", 0.7613, 0.6499, 0.7262], ["O", 0.3212, 0.1546, 0.9635], ["O", 0.1657, 0.3272, 0.9656], ["La", 0.354, 0.0487, 0.7891], ["O", 0.586, 0.7624, 0.8693], ["Ga", 0.0538, 0.4838, 0.7153], ["La", 0.5098, 0.8176, 0.92], ["O", 0.8469, 0.6788, 0.6301], ["O", 0.6639, 0.8398, 0.965], ["N", 0.9819, 0.2099, 0.9069], ["O", 0.9963, 0.4975, 0.6294], ["La", 0.8259, 0.2472, 0.8224], ["O", 0.2915, 0.5419, 0.9137], ["Ga", 0.8242, 0.8304, 0.9494], ["La", 0.7843, 0.2534, 0.9172], ["Ga", 0.001, 0.1738, 0.9451], ["O", 0.6507, 0.5751, 0.6838], ["O", 0.6538, 0.3285, 0.9634], ["La", 0.6678, 0.5215, 0.9246], ["O", 0.8997, 0.0225, 0.6773], ["O", 0.5, 0.5211, 0.6302], ["O", 0.9418, 0.6782, 0.8456], ["Ga", 0.0174, 0.9907, 0.7046], ["O", 0.6619, 0.026, 0.8947], ["N", 0.905, 0.9546, 0.74], ["N", 0.996, 0.0063, 0.9624], ["N", 0.1784, 0.8354, 0.9638], ["Ga", 0.914, 0.5141, 0.8652], ["O", 0.0028, 0.4889, 0.9636], ["O", 0.5058, 0.0152, 0.9622], ["O", 0.0088, 0.0051, 0.6291], ["O", 0.7008, 0.8321, 0.6323], ["Ga", 0.9868, 0.59, 0.7603], ["O", 0.5398, 0.2405, 0.9109], ["Ga", 0.7089, 0.3339, 0.7712], ["La", 0.4399, 0.344, 0.6636], ["O", 0.117, 0.0436, 0.7892], ["Ga", 0.9776, 0.8814, 0.7699], ["Ga", 0.487, 0.1672, 0.9469], ["O", 0.5659, 0.8705, 0.7099], ["La", 0.8414, 0.9717, 0.8769], ["N", 0.114, 0.5923, 0.6814], ["Ga", 0.3157, 0.4943, 0.9495], ["Ga", 0.1498, 0.1693, 0.8202], ["La", 0.185, 0.3605, 0.8766], ["Ga", 0.1259, 0.7782, 0.6767], ["O", 0.7187, 0.9996, 0.8254], ["O", 0.4562, 0.4381, 0.8808], ["O", 0.4818, 0.4958, 0.9629], ["La", 0.4709, 0.873, 0.846], ["O", 0.7519, 0.3283, 0.8617], ["O", 0.8418, 0.1703, 0.9643], ["N", 0.1586, 0.3328, 0.636], ["O", 0.0509, 0.4677, 0.8526], ["O", 0.0774, 0.7905, 0.7565], ["La", 0.4633, 0.4718, 0.7831], ["Ga", 0.5239, 0.5854, 0.8537], ["Ga", 0.1446, 0.9716, 0.9478], ["O", 0.3385, 0.1455, 0.6309], ["O", 0.7751, 0.2032, 0.7572], ["Ga", 0.1568, 0.5034, 0.6499], ["O", 0.5996, 0.217, 0.8031], ["N", 0.9633, 0.802, 0.6852], ["La", 0.515, 0.7102, 0.6668], ["O", 0.3506, 0.2681, 0.8142], ["N", 0.8216, 0.6629, 0.9617], ["O", 0.4914, 0.6925, 0.7632], ["O", 0.6144, 0.4215, 0.7551], ["Ga", 0.351, 0.9894, 0.6479], ["La", 0.1824, 0.5664, 0.8063], ["Ga", 0.9912, 0.1597, 0.6484], ["O", 0.837, 0.166, 0.6316], ["O", 0.8816, 0.5052, 0.7233], ["N", 0.8735, 0.4884, 0.7932], ["Ga", 0.3582, 0.088, 0.7092]]}, "definitions": "The barrier for holes is the channel's valence edge less the insulator's, and that for electrons is the insulator's conduction edge less the channel's. By our own rule, the glass's valence edge passes over one filled level for every 20 anions, which in oxides usually puts it 0.2 to 0.7 eV under the highest, and with nitrogen can put it further. Its conduction edge passes over up to as many empty levels that are spread over fewer than ten atoms.", "run_times": ["r²SCAN and HSE06 on the channel's crystal (8 atoms): 8 s on 16 vCPUs (Intel Xeon).", "melt, quench and vibrations of the glass with PET-MAD, 6 runs (104 atoms): 1,537 to 4,148 s each on 4 vCPUs (AMD EPYC).", "r²SCAN relaxation of the glass in the DFT code, 6 runs (104 atoms): 262 to 788 s each on 16 vCPUs (Intel Xeon).", "levels of the glass in the DFT code, once with HSE06 and twice with dielectric-dependent PBE0, 6 runs (104 atoms): 551 to 705 s each on 16 vCPUs (Intel Xeon).", "melt and quench of the insulator on the channel with PET-MAD, 10 runs (278 atoms): 1,069 to 2,446 s each on 16 vCPUs (AMD EPYC).", "r²SCAN relaxation of the stack in the DFT code, 10 runs (374 atoms): 213 to 881 s each on 16 vCPUs (Intel Xeon)."]}